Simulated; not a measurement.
{"formula": "BaAg2TiS4", "space_group": "I222", "property": "band gap", "method": {"name": "HSE06, without phonons or spin–orbit coupling, but for the values that name the coupling", "program": "dft", "known_error": "In our tests on nine compounds of Cu with an early transition metal, HSE06 was usually too wide, by 0.3 eV on average, and in two such oxides of Ag it was within 0.25."}, "notes": ["Coordinates of k are in the reciprocal axes of the conventional cell."], "structure": {"cell": {"a": 6.551, "b": 7.21, "c": 8.194}, "sites": [["Ag", "4i", 0, 0, 0.3199], ["Ba", "2b", 0.5, 0, 0], ["Ti", "2d", 0, 0.5, 0], ["S", "8k", 0.1892, 0.3102, 0.837]], "relaxed_in": "r²SCAN", "starting_structure": "a calculated one from the Alexandria database"}, "values": {"band_gap_eV": 1.26, "gap_type": "direct", "valence_top_at": "zone-boundary point k = (0, 0, 1)", "conduction_bottom_at": "zone-boundary point k = (0, 0, 1)", "least_direct_gap_eV": 1.26, "band_gap_with_spin_orbit_eV": 1.26}, "ground_state": {"method": "r²SCAN", "program": "dft", "energy_above_hull_meV_per_atom": 2, "band_gap_eV": 0.59, "magnetic_order": "none"}, "notes_on_the_results": {"notes": ["Spin–orbit coupling doesn't change the gap in r²SCAN on this structure, and so is taken not to change HSE06's."]}, "run_times": {"this_property": ["HSE06 single point with band energies (8 atoms, 96 k-points, bands at 3 k-points): 39 s on 16 vCPUs (AMD EPYC).", "r²SCAN+SOC single point with band energies (8 atoms, 96 k-points, with a search for the band edges over many further k-points): 33 s on 16 vCPUs (AMD EPYC).", "Together these used 19 vCPU-minutes.", "Of these, the runs added for a study of the band edges with spin–orbit coupling (methods run: r²SCAN+SOC) used 8.8 vCPU-minutes.", "A calculation may also rest on runs that weren't added for it."]}}